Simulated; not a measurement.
{"formula": "LiN3", "space_group": "C2/m", "property": "relaxed structure and ground state", "method": {"name": "vdW-DF-cx", "program": "VASP 6.6.1", "in_general": "The crystal is relaxed with density functional theory in VASP, a plane-wave PAW code, using vdW-DF-cx, a nonlocal van der Waals functional, with spin. DFT starts from a learned potential's guess (PET-MAD or PET-OMat) where that lies near the starting structure, and from the starting structure too where the guess goes far. A few collinear magnetic orders are tried wherever a moment survives, and the relaxation keeps the starting symmetry unless such an order lowers it. All this is at 0 K, for perfectly ordered crystals, without zero-point energy, spin–orbit coupling or a Hubbard U. VASP gives the energies, forces and stresses, and our own optimiser moves the atoms and the cell, with the stress corrected for the finite cutoff."}, "structure": {"cell": {"a": 5.554, "b": 3.303, "c": 4.88, "beta": 104.92}, "sites": [["Li", "2a", 0, 0, 0], ["N", "2d", 0, 0.5, 0.5], ["N", "4i", 0.3857, 0, 0.2596]], "relaxed_in": "vdW-DF-cx", "starting_structure": "a calculated one from the Materials Project", "before_relaxation": {"space_group": "C2/m", "cell": {"a": 5.503, "b": 3.269, "c": 4.84, "beta": 104.78}, "sites": [["Li", "2a", 0, 0, 0], ["N", "2d", 0, 0.5, 0.5], ["N", "4i", 0.3846, 0, 0.2592]]}}, "values": {"volume_Å3_per_atom": 10.81, "density_g_per_cm3": 1.88, "formation_energy_eV_per_atom": -0.211, "band_gap_eV": 3.7, "least_direct_gap_eV": 4.14, "magnetic_order": "none"}, "notes_on_the_results": {"notes": ["Relaxed LiN₃: space group C2/m, 4 atoms in the primitive cell, 10.81 Å³ per atom, 1.88 g/cm³", "Neighbours: Li has 6 N (2 at 2.19 and 4 at 2.27 Å) [LiN₆ octahedron, angles 87 to 93°]. N1 has 2 N at 1.18 Å (180° apart). N2 has 1 N at 1.18 Å and 3 Li (1 at 2.19 and 2 at 2.27 Å). The shortest Li–Li distance is 3.23 Å.", "Formation energy: −0.211 eV per atom, from bcc Li (space group Im-3m) and N₂ molecules.", "Magnetism: no moments survive from a start with parallel spins.", "Band gap (vdW-DF-cx): 3.70 eV, indirect, from the zone-boundary point k = (0, 0, 0.5) to the zone-boundary point k = (1, 0, −0.5). The least direct gap is 4.14 eV, at the zone-boundary point k = (0.5, 0.5, −0.5). Here k is in the reciprocal axes of the conventional cell."]}, "run_times": {"this_calculation": ["VASP, vdW-DF-cx single point, 2 runs (4 atoms): 11 s (108 k-points, spin-polarised, light settings) and 26 s (486 k-points) on 16 vCPUs (AMD EPYC).", "The learned potential PET-OMat, finite-difference Hessian to precondition DFT's relaxation, 2 runs (4 atoms): 10 to 14 s each on 4 vCPUs (Intel Xeon).", "VASP, vdW-DF-cx relaxation, 2 runs (4 atoms): 42 s (486 k-points, 3 steps) and 80 s (108 k-points, 7 steps) on 16 vCPUs (AMD EPYC).", "VASP, vdW-DF-cx single point with band energies (4 atoms, 196 k-points, bands at 478 k-points): 32 s on 16 vCPUs (AMD EPYC).", "Together these used 53 vCPU-minutes."]}}